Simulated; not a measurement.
{"formula": "La2CuZn16", "space_group": "R3m", "property": "orbital make-up of the electronic states", "method": {"name": "r²SCAN, with Löwdin's projections of the states", "program": "our DFT code", "known_error": "In our tests on 61 crystals, our DFT code and VASP agreed within 0.05 eV on a centre and 1 point on a share nine times in ten, but another choice of orbitals often changes a share by 10 to 60% of itself, and typically moves a centre by 0.1 eV, or by 0.3 for an early metal's d and 0.7 for a metal's p."}, "notes": ["Our DFT code projects the states on free atoms' orbitals, made orthogonal by Löwdin's method, and our own script averages over energy, so counts and shares are approximate.", "A shell's centre is the mean energy of the middle 80% of its filled states, over all its element's atoms, and its marks are the means around their 10% and 90% points. Its count includes its share of the bonds, so a formally empty shell has one too.", "In our tests against measurement (in arXiv:1505.05245 and arXiv:2007.11150), r²SCAN put the d states of Zn and Cd 1.6 to 3.2 eV too high.", "Energies are from the Fermi level, and states are counted down to −12 eV, or −17 for La 5d and Zn 3d. A shell may have gaps between its marks, so its centre is a mean and needn't be a level. Weight in a distant band can pull a mark far out, and the centre too.", "Densities of states are of both spins, and are converged to about 5%, except beside narrow peaks and in dips. Those at the Fermi level are averaged over about 0.1 eV, so beside a steep edge they take in its tail.", "The d shell of La is wide enough to take in part of the neighbours' states, so its weight in the filled states and at the Fermi level can be too high.", "The f shell of La is empty in the free atom, so its count is mixed in from other states, and its weight in the filled states and at the Fermi level depends much on the projection."], "caution": "Some of these results are doubtful; see the notes after them.", "values": {"filled_shells": {"La 5d": {"electrons_per_atom": 3.3, "centre_eV": -2.01, "lower_mark_eV": -6.5, "upper_mark_eV": -0.3}, "La 4f": {"electrons_per_atom": 0.2, "centre_eV": -1.57, "lower_mark_eV": -6.0, "upper_mark_eV": -0.2}, "Cu 3d": {"electrons_per_atom": 9.8, "centre_eV": -3.01, "lower_mark_eV": -3.8, "upper_mark_eV": -2.4}, "Zn 3d": {"electrons_per_atom": 10.0, "centre_eV": -7.59, "lower_mark_eV": -8.3, "upper_mark_eV": -7.0}}, "states_at_the_fermi_level_per_eV_per_atom": 0.31, "mean_states_per_eV_per_atom_in_ranges_from_the_fermi_level": {"−1.5 to 0 eV": 0.38, "−0.3 to 0 eV": 0.37, "0 to 0.3 eV": 0.25, "0 to 1.5 eV": 0.24}, "shares_at_the_fermi_level_percent": {"La 5d": 31, "La 4f": 4, "Zn 3d": 2, "Cu 3d": 1, "the rest": 62}, "states_at_the_fermi_level_per_eV_per_atom_of_its_element": {"La 5d": 0.9, "La 4f": 0.1, "Cu 3d": 0.079, "Zn 3d": 0.007}}, "structure": {"cell": {"a": 8.981, "c": 13.179}, "sites": [["La", "3a", 0, 0, 0], ["La", "3a", 0, 0, 0.3256], ["Cu", "3a", 0, 0, 0.5643], ["Zn", "3a", 0, 0, 0.759], ["Zn", "9b", 0.1659, 0.8341, 0.1513], ["Zn", "9b", 0.164, 0.836, 0.4952], ["Zn", "9b", 0.1688, 0.8312, 0.8403], ["Zn", "18c", 0.0479, 0.3812, 0.3282]], "relaxed_in": "r²SCAN", "starting_structure": "a guess, made by putting other elements into a known structure and scaling its cell"}, "ground_state": {"method": "r²SCAN", "program": "our DFT code", "energy_above_hull_meV_per_atom": 18, "magnetic_order": "none"}, "notes_on_the_results": {"notes": ["Within 1.5 eV of the Fermi level the density of states, per eV and atom and averaged over about 0.1 eV, is highest (0.48) at −0.95 eV. Within 1.5 eV of the Fermi level it is lowest (0.18) at +0.50 eV.", "The rest of the states lies in shells that aren't named, such as most elements' outer s, or in no orbital, as between the atoms. At the Fermi level it is so large that the named shells are a poor description. Most metals' empty p shells aren't projected on, so their neighbours' counts and shares take in part of that weight."]}, "run_times": {"this_property": ["Our DFT code, r²SCAN single point with density of states (19 atoms, 6×6×6 k-mesh, 10×10×10 k-mesh for the density of states): 82 s on 16 vCPUs (AMD EPYC)."]}}